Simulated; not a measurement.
{"formula": "TaI2Cl3", "space_group": "P-1", "property": "point defect", "of": {"defect": "Yb on Ta's site"}, "method": {"name": "r²SCAN+rVV10 supercell at one k-point, searched from several starting structures in PBEsol, corrected for its size, and set against HSE06's band edges", "program": "VASP 6.6.1, with our DFT code for the band edges and the permittivity, and pydefect 0.10.1 for the correction", "known_error": "Levels of a 4f shell weren't checked against measurement, but in r²SCAN Eu's lay 1.1 and 2.9 eV nearer the valence band, in two crystals, than an empirical model of spectra puts them; formation energies were 0.5 eV off for Schottky and Frenkel pairs, nearly all in halides, and a like calculation of neutral oxygen vacancies was 0.8 eV off."}, "notes": ["Charges from +3 to −3 were calculated, in a supercell of 48 atoms whose images lie 12.0 Å apart. There, at one mean-value k-point, away from Γ, VASP relaxed 24 defect structures with PBEsol, and then, with r²SCAN+rVV10, the best at each charge that the defect held. A relaxation stops, often at its first step in the second functional, once it is predicted to gain under 4 meV more in the first or 8 meV in the second, and that gain is counted. One that runs out of steps may have up to 50 meV left. The size correction (after Kumagai and Oba) uses a static permittivity of 4.9 to 8.1 by axis.", "Each charge's spin was chosen at a k-point that splits degenerate levels, and in PBEsol unless another came close there, so a higher one may be the true one. Only the nearest neighbours are listed, so longer bonds may be left out.", "The remaining notes are on the crystal's structure and ground state.", "With spin–orbit coupling a gap in r²SCAN+rVV10 is usually too narrow, so it needn't be nearer the real one than the gap without."], "caution": "Some of these results are doubtful; see the notes after them.", "values": {"stable_charges": null, "transition_levels": null, "formation_energy_with_fermi_level_at_valence_band_top_eV": null, "formation_energy_with_fermi_level_in_mid_gap_eV": null}, "structure": {"cell": {"a": 6.223, "b": 6.971, "c": 10.429, "alpha": 109.41, "beta": 91.84, "gamma": 112.48}, "sites": [["Ta", "2i", 0.1092, 0.2384, 0.2195], ["I", "2i", 0.2911, 0.1741, 0.9622], ["I", "2i", 0.4962, 0.6072, 0.3456], ["Cl", "2i", 0.0983, 0.783, 0.6057], ["Cl", "2i", 0.0779, 0.5803, 0.8567], ["Cl", "2i", 0.2706, 0.0045, 0.2522]], "relaxed_in": "r²SCAN+rVV10", "starting_structure": "a calculated one from the Open Quantum Materials Database"}, "ground_state": {"method": "r²SCAN+rVV10", "program": "our DFT code", "energy_above_hull_meV_per_atom": 15, "magnetic_order": "none"}, "notes_on_the_results": {"notes": ["The band edges are HSE06's, by our DFT code, 2.4 eV apart. Aligned by the mean electrostatic potential, HSE06's valence-band top lies 0.35 eV below r²SCAN+rVV10's, and its conduction-band bottom 0.25 eV above r²SCAN+rVV10's, whose gap is 1.85 eV with the supercell's settings. These values leave out spin–orbit coupling, which narrows the ground state's gap by 0.23 eV. Unless it is said below, a deep level stays put while those edges move, so its depth changes by that edge's shift.", "The defect's levels aren't settled, since at a charge of −3 a run didn't finish or didn't settle, and at a charge of +3 and +2 the whole cell rearranged. Started from the same rearrangement, the perfect supercell gains nothing that matters in PBEsol, so the rearrangement is the defect's own, and reaches too far for this cell.", "The study goes on without counting those runs of the defect, so none of the numbers below is settled. That leaves no calculated state at a charge of +3 and +2, though one there may be stable. It may lie far lower, so any formation energy below may be far too high, and any charge beyond those that were calculated is a guess. As the Fermi level rises through the gap, the defect's charge goes from +1 to 0, then −1, then −2. (+1/0) lies 0.36 eV above the valence-band top and 2.09 eV below the conduction-band bottom. (0/−1) lies 1.28 eV above the valence-band top and 1.16 eV below the conduction-band bottom. (−1/−2) lies 1.58 eV above the valence-band top and 0.86 eV below the conduction-band bottom.", "At a charge of −2, with one unpaired electron and 82% of the atoms' spin on one Yb, it has 3 Cl at 2.52 Å and 3 I at 2.92 to 3.20 Å, where Ta had 3 Cl at 2.28 to 2.32 Å and 3 I at 2.64 to 2.94 Å. At a charge of −1, with two unpaired electrons and 73% of the atoms' spin on one Yb and one I, it has 3 Cl at 2.48 to 2.52 Å and 3 I at 3.01 to 3.18 Å, where Ta had 3 Cl at 2.28 to 2.32 Å and 3 I at 2.64 to 2.94 Å, and lies 0.3 Å off the site, and two I have formed a bond of 3.31 Å. At a charge of 0, with one unpaired electron and 81% of the atoms' spin on one Yb, it has 3 Cl at 2.44 to 2.63 Å and 3 I at 2.97 to 3.13 Å, where Ta had 3 Cl at 2.28 to 2.32 Å and 3 I at 2.64 to 2.94 Å, and lies 0.5 Å off the site, and one Cl atom has moved 1.9 Å off its site, and one Cl and one I have formed a bond of 2.62 Å. At a charge of +1, with two unpaired electrons and 66% of the atoms' spin on one Yb and one I, it has 3 Cl at 2.45 to 2.61 Å and 3 I at 2.94 to 3.28 Å, where Ta had 3 Cl at 2.28 to 2.32 Å and 3 I at 2.64 to 2.94 Å, and lies 0.6 Å off the site, and one Cl atom has moved 1.7 Å off its site, and one Cl and one I have formed a bond of 2.68 Å.", "Formation energy, not settled: 3.40 eV with the Fermi level in mid-gap (3.04 eV at the valence-band top and 1.37 eV at the conduction-band bottom), with chemical potentials, counted from the elements at 0 K, of −5.07 eV for Yb and −1.59 eV for Ta, in equilibrium with solid TaCl₅ from the Materials Project, solid TaI₅ from the Materials Project, solid Yb₆Cl₁₃ from the Materials Project and solid TaI₂Cl₂ from the Materials Project. By these energies the crystal can't form from Cl₂ and I₂ at 1000 K and 1 bar (−1.20 eV for Cl and −1.06 eV for I), so, of the growths that its competing phases allow, the one that needs the least of those gases is taken, whether or not it is the best. These energies put the crystal 15 meV per atom above its competing phases of other formulas, which is within the functional's error, so it is taken as level with them, which narrows the chemical potentials' range or fixes them.", "At a charge of −1 the defect can capture a hole from the valence-band top, which frees 1.28 eV. Its luminescence isn't settled, since its levels aren't, so these numbers are only for information. The atoms then rearrange, by 20.2 amu^½ Å in mass-weighted distance, and give 0.72 eV to phonons, so the emission peaks at 0.56 eV. Of that relaxation, 0.09 eV is the correction for the cell's size, mostly for the ions' polarisation beyond it. The motion and its forces are only those within the cell. An atom moves by 1.5 Å or more, so that distance is too long if a like site lies nearer. By the forces that set off that motion, the phonons' mean energy is 6 meV, and so the Huang–Rhys factor is 121. That makes the band 0.15 eV wide at half its height in the cold, and 0.46 eV at 300 K. The two states' parabolas cross 0.11 eV up, which is the classical barrier to capture without light. Any error in HSE06's gap passes into these energies.", "At a charge of +3, +2, +1, −2 and −3 at least one starting structure didn't settle, or rearranged the whole cell, and is left out. Where Yb has a partly filled d or f shell, its levels are less sure, since r²SCAN misplaces such a shell. Spin–orbit coupling is left out, though it is strong in the f shell of Yb.", "These further numbers aren't settled. States at a charge of +3 and +2 aren't counted, since the whole cell rearranged. If they are counted, then by r²SCAN+rVV10's own states, at +3, +2, +1, 0, −1, −2 and −3, (+2/+1) lies 0.32 eV above the valence-band top, and the uncounted state at a charge of +3 misses being stable by 0.72 eV.", "The remaining notes are on the crystal's structure and ground state.", "The crystal's relaxation moved far from the starting structure.", "In our tests on crystals of molecules, so narrow a gap in r²SCAN+rVV10 was typically 25 to 40% narrower than HSE06's."]}, "run_times": {"this_property": ["Our DFT code, r²SCAN single point (12 atoms, 24 k-points): 11 s on 4 vCPUs (Intel Xeon).", "Our DFT code, r²SCAN single point (12 atoms, 120 k-points): 15 s on 16 vCPUs (Intel Xeon).", "Our DFT code, r²SCAN single point with band energies, 2 runs (12 atoms, 24 k-points): 10 s (bands at 38 k-points) and 11 s (bands at 77 k-points) on 16 vCPUs (Intel Xeon).", "Our DFT code, r²SCAN single point with band energies, 2 runs (12 atoms): 17 s (24 k-points, bands at 15 k-points) and 36 s (60 k-points, bands at 4 k-points) on 4 vCPUs (Intel Xeon).", "Our DFT code, HSE06 single point with band energies (12 atoms, 24 k-points, bands at 3 k-points): 4.4 min on 16 vCPUs (Intel Xeon).", "Our DFT code, r²SCAN DFPT Γ-point phonons, permittivity and Born charges with their ground state (12 atoms, 48 k-points, further k-points of its own for the field's response): 78 s on 16 vCPUs (Intel Xeon).", "pydefect, finite-size charge corrections, 27 runs: 1 to 4 s each on 4 vCPUs, summing to 64 s.", "Its runs, timed or not, include those on the perfect crystal, and any on an element, but not those behind its hull of competing phases."]}}